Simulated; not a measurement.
{"formula": "Tl2O", "space_group": "R-3m", "property": "Bader charges", "method": {"name": "r²SCAN+rVV10, with Bader's analysis of the density", "program": "our DFT code", "known_error": "In our tests on over 100 crystals, our DFT code's and VASP's mean charges of an element differed by 0.01 e in the median, and by about 0.3 e at most, in perchlorates, where our DFT code's match a calculation with all the electrons."}, "notes": ["A Bader charge is not an oxidation state: in a salt it's usually smaller, and in an alloy it also counts how the atoms share the space.", "Our own script averages the atoms' charges, and gives any maximum of the density on a bond between two like atoms of a non-metal or metalloid to those atoms.", "The values leave out spin–orbit coupling.", "The remaining notes are on the crystal's structure and ground state.", "With spin–orbit coupling a gap in r²SCAN+rVV10 is usually too narrow, so it needn't be nearer the real one than the gap without."], "caution": "The crystal's structure or ground state is in some doubt; see the notes after the results.", "structure": {"cell": {"a": 3.502, "c": 38.315}, "sites": [["Tl", "6c", 0, 0, 0.1225], ["Tl", "6c", 0, 0, 0.2897], ["O", "6c", 0, 0, 0.4165]], "relaxed_in": "r²SCAN+rVV10", "starting_structure": "a measured one from the Crystallography Open Database"}, "values": {"mean_charges_e": {"Tl": 0.59, "O": -1.18}, "mean_basin_volumes_Å3": {"Tl": 27.4, "O": 13.0}}, "ground_state": {"method": "r²SCAN+rVV10", "program": "our DFT code", "energy_above_hull_meV_per_atom": 0, "magnetic_order": "none"}, "notes_on_the_results": {"notes": ["The remaining notes are on the crystal's structure and ground state.", "At its size, the gap in r²SCAN+rVV10 is typically 20 to 40% too narrow, by our tests, and can be under half the real one."]}, "run_times": {"this_property": ["Our DFT code, r²SCAN+rVV10 single point with Bader charges (6 atoms, 289 k-points): 8 s on 4 vCPUs (AMD EPYC)."]}}